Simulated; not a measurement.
{"formula": "Sr3Mn2AlO9", "space_group": "P-3m1", "property": "band gap", "method": {"name": "HSE06, without phonons or spin–orbit coupling", "program": "dft", "known_error": "In our tests HSE06 left no gap in two magnets that are measured to have one of about 1 eV or more."}, "notes": ["The calculation keeps the crystal's symmetry, so it could miss a gap that needs orbitals or charges to order, or atoms to pair.", "The remaining notes are on the crystal's structure and ground state.", "r²SCAN+U can choose the wrong magnetic order, or give one to a crystal that really has none."], "caution": "The crystal's structure or ground state is in some doubt; see the notes after the results.", "values": {"band_gap_eV": 0.0, "sizes_of_the_largest_moments_within_atomic_spheres_μB": {"Mn": 2.51, "O": 0.15}}, "structure": {"cell": {"a": 5.372, "c": 6.589}, "sites": [["Sr", "1a", 0, 0, 0], ["Sr", "2d", "1/3", "2/3", 0.3316], ["Mn", "2d", "1/3", "2/3", 0.8295], ["Al", "1b", 0, 0, 0.5], ["O", "3e", 0.5, 0, 0], ["O", "6i", 0.1673, 0.8327, 0.6669]], "relaxed_in": "r²SCAN+U (U = 1.7 eV on Mn)", "starting_structure": "a calculated one from the Alexandria database"}, "ground_state": {"method": "r²SCAN+U", "program": "dft", "energy_above_hull_meV_per_atom": 38, "band_gap_eV": 0.0, "magnetic_order": "antiferromagnetic", "kind_of_order_is_decided_in_this_method": false}, "notes_on_the_results": {"notes": ["The remaining notes are on the crystal's structure and ground state.", "The magnetic order is undecided, since the lowest states are too close to rank with confidence.", "The ground state's Fermi level lies about 0.2 eV below a gap of about 1.5 eV, with 2 holes between them for every 30 atoms.", "The crystal comes out as a metal with its U, which suits insulators: a U favours moments, and an order of charges or orbitals that would open a gap can be missed."]}, "run_times": {"this_property": ["HSE06 single point with band energies (30 atoms, 50 k-points, bands at 7 k-points, spin-polarised): 3.9 min on 16 vCPUs (Intel Xeon).", "HSE06 single point with band energies (30 atoms, 50 k-points, bands at 7 k-points, spin-polarised): 3.4 min on 32 vCPUs (Intel Xeon).", "PBEsol+U single point, 6 runs (30 atoms, 9 k-points, spin-polarised): 13 to 38 s each on 4 vCPUs (Intel Xeon), summing to 2.3 min.", "PBEsol+U search for the lowest filling of the orbitals (30 atoms, 9 k-points, spin-polarised, light settings): 57 s on 4 vCPUs (Intel Xeon).", "Together these used 3.1 vCPU-hours."]}}